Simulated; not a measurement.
{"property": "adsorption energy", "adsorbate": "Cl2", "adsorbate_name": "chlorine", "adsorbate_formula": "Cl2", "surface": "Ru(0001), with a quarter layer of O in hcp hollows (2×2)", "series": ["Adsorption of the halogens on Ru(0001), with a quarter layer of O in hcp hollows (2×2), changing the halogen", "Adsorption of chlorinating gases on Ru(0001), with a quarter layer of O in hcp hollows (2×2), changing the gas", "Adsorption of Cl2 on metals with adsorbed O, changing the metal, with its usual cover of O", "Adsorption of Cl2 on the metals, nitrides and oxides that meet in selective deposition, changing the surface", "Adsorption of Cl2 on Ru(0001), changing how the surface is ended"], "definition": "The energy of the slab with one adsorbate, less those of the relaxed clean slab and the free adsorbate, so that a negative one means binding. It has no zero-point, thermal or spin–orbit term.", "method": "Plane-wave PAW DFT, with a dipole correction and Gaussian smearing of 0.2 eV, extrapolated to none. r²SCAN+rVV10 relaxed the slabs at a cutoff of 570 eV with a shifted 2×2 mesh, and their energies are single points with a shifted 3×3 mesh. rev-vdW-DF2, vdW-DF2 and RPBE each relaxed the lowest structure and its references again, with no search of its own (so a looser form may be lower in it) and with the slab scaled to its own lattice, at 510 eV (570 for vdW-DF2). The free adsorbate is in a box, at Γ with 0.01 eV of smearing. The DFT code's cutoffs are the middle of a smooth edge, and its single points have its search for lower electronic states. The slab's runs have no spin.", "slab": "The slab was cut from the bulk crystal, with 4 atomic layers. The lowest 2 are held at the bulk's places. Its cell has 64 Ru and 4 O, and one adsorbate on one side, which is 0.99 per nm².", "search": "The learned potential PET-MAD with D3 and another learned potential proposed poses from 208 starts and 24 further moves. DFT took a few steps in 11 trials, and went on to relax 7. The search was for the whole molecule, and didn't look for its reactions, whose products may lie much lower. Whichever whole structure was lowest was relaxed further, with a tolerance of 0.005 eV/Å, and 1 that then reacted was dropped, with any similar ones. Starts were put in contact, so a barrier may lie between the gas and a structure here.", "known_errors": "This sort of face wasn't checked against measurements. On others r²SCAN+rVV10 mostly bound small adsorbates too strongly, with mean errors of 23% for atoms, radicals and CO on bare metals, 31% for other molecules there and 41% on bare conducting compounds. Against the RPA on its own structures, on Cu, Ru, Mo and TiN, r²SCAN+rVV10 bound molecules more strongly by 0.42 eV on average (44%, in 38 cases), and atoms and radicals by 0.45 eV (12%, in 17). rev-vdW-DF2 did so by 21% and 13%. In 70 random cases, two searches that were at least as thorough as this one differed by over 0.05 eV in five (by up to 1.2 eV, or about 50%), and in a sixth only one of them found a minimum with the molecule whole. So a lower structure is missed in a few per cent or more. In 25 cases, 1.3 to 2 times the area moved the energy by 0.02 eV on average (1%), and 0.19 at most. On ten metallic faces two more held layers moved CO's and O's energies by 0.06 eV on average (2%), and by 0.13 at most.", "outcome": "Each start reacted when DFT relaxed it, or ended in or near a structure that reacted when it was relaxed further, so there is no value for the whole adsorbate. The rest is for the lowest product of those starts or of the same at other sites, which needn't be the lowest that there is.", "energy_of_that_product_eV": {"r²SCAN+rVV10": -4.58, "rev-vdW-DF2": -4.12, "vdW-DF2": -3.46, "RPBE": -3.13}, "agreement": "The 4 functionals agree on the sign. They span 1.45 eV, or 32% of r²SCAN+rVV10's value.", "in_r²SCAN+rVV10": {"geometry": {"about": "A bond here is a distance within 0.4 Å of the sum of two covalent radii, or 0.3 Å with H.", "binding": "It is split into 2 × Cl (bonded to the surface's Ru). Within the adsorbate 1 Cl–Cl bond opened.", "bonds_to_the_surface": {"adsorbate Cl to surface Ru": {"ang": [2.44], "bond_index_ICOBI": [0.3]}, "adsorbate Cl to surface Ru (which had 1 O among its neighbours)": {"ang": [2.47, 2.48, 2.48, 2.51, 2.51], "bond_index_ICOBI": [0.26, 0.26, 0.25, 0.23, 0.23]}}, "height_of_its_lowest_Cl_over_the_outermost_O_ang": 0.83, "largest_move_in_the_slab_but_for_H_ang": {"O": 0.12}, "shortest_distance_to_its_periodic_images_ang": 6.94}, "rVV10's_term_within_the_whole_eV": -0.42, "bader_charges_e": {"net_on_the_adsorbate's_atoms": -0.86, "at_its_closest_bonds_before_and_after": {"surface Ru": [-0.01, 0.12], "adsorbate Cl": [0.0, -0.43], "surface Ru (which had 1 O among its neighbours)": [0.24, 0.35]}}, "dipole_of_the_free_adsorbate_debye": 0.0, "work_function_clean_and_covered_eV": [5.29, 5.23], "d_band_centre_of_the_clean_site_from_the_fermi_level_eV": {"Ru": -1.64}, "other_relaxed_structures": [{"binding": "It is split into 2 × Cl (bonded to the surface's Ru). Within the adsorbate 1 Cl–Cl bond opened.", "energy_from_the_same_zero_eV": -4.44}], "structure": {"about": "In Å, from the slab's nearest atom, with z along the outward normal.", "cell_ang": [[10.788, 0.0, 0.0], [-5.394, 9.343, 0.0], [0.0, 0.0, 24.0]], "adsorbate": ["Cl -1.17 0.69 2.03", "Cl 2.74 1.56 2.05"], "nearest_atoms_of_the_slab": ["Ru 0.00 0.00 0.00", "Ru 4.04 2.31 0.09", "Ru 2.73 0.05 0.08", "Ru 1.45 2.32 0.07", "Ru -2.69 0.07 0.13", "Ru -1.40 2.31 0.12", "O -2.70 -1.67 1.19", "O 0.05 3.23 1.18", "O 5.49 3.15 1.21", "O 2.73 -1.62 1.21", "Ru -1.23 -2.40 0.06", "Ru 5.44 -0.01 -0.02", "Ru 2.72 4.70 -0.03", "Ru -3.95 2.30 0.04"]}}, "as_the_other_functionals_relaxed_it": {"rev-vdW-DF2": {"lattice_longer_by_percent": 0.5, "bond_from_its_Cl_to_Ru_ang": 2.44}, "vdW-DF2": {"lattice_longer_by_percent": 3.6, "bond_from_its_Cl_to_Ru_ang": 2.51}, "RPBE": {"lattice_longer_by_percent": 1.4, "bond_from_its_Cl_to_Ru_ang": 2.48}}, "orbital_levels_from_the_vacuum_eV": {"about": "An empty level within 1.2 eV of the vacuum is left out.", "r²SCAN+rVV10": {"free_adsorbate": {"highest_filled": -7.58, "lowest_empty": -4.12}}}, "runs_below": "They are those on the slab with its adsorbate, and any that ran out of memory. The references' had like inputs, and are left out with their warnings. The first steps were stopped after six on purpose, which the DFT code can call a failure.", "run_times": ["relaxations with a learned potential, and not DFT (70 atoms): 20 s on one shared H100.", "search for poses with the learned potential PET-MAD-S 1.6.0 and D3 (70 atoms): 555 s on 16 vCPUs (Intel Xeon).", "r²SCAN+rVV10 first steps from several poses in the DFT code, 4 runs (70 atoms): 316 to 630 s each on 8 vCPUs (AMD EPYC, Intel Xeon).", "r²SCAN+rVV10 relaxation, 7 runs (70 atoms): 47 to 688 s each on 8 vCPUs (AMD EPYC, Intel Xeon).", "r²SCAN+rVV10 forces at displaced structures, for vibrations, in the DFT code (70 atoms): 609 s on 8 vCPUs (AMD EPYC).", "r²SCAN+rVV10 single point, 4 runs (70 atoms): 373 to 656 s each on 8 vCPUs (AMD EPYC, Intel Xeon).", "rev-vdW-DF2 relaxation (70 atoms): 87 s on 8 vCPUs (AMD EPYC).", "rev-vdW-DF2 single point (70 atoms): 92 s on 8 vCPUs (AMD EPYC).", "vdW-DF2 relaxation (70 atoms): 158 s on 8 vCPUs (AMD EPYC).", "vdW-DF2 single point (70 atoms): 109 s on 8 vCPUs (AMD EPYC).", "RPBE relaxation (70 atoms): 81 s on 8 vCPUs (Intel Xeon).", "RPBE single point (70 atoms): 106 s on 8 vCPUs (Intel Xeon)."]}